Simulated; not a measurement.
{"formula": "K4La3PuS8", "space_group": "R-3m", "property": "band gap", "method": {"name": "HSE06, without phonons or spin–orbit coupling", "program": "dft", "known_error": "We have no test on such magnets, and in our tests on four magnetic dioxides of actinides HSE06 missed the measured gap by 0.3 eV on average."}, "notes": ["Whether the gap is direct is left open, since the calculated cell is nearly 4 copies of a smaller one, whose bands it folds together.", "Spin–orbit coupling, which is left out, splits a partly filled f shell, and may change this gap markedly.", "The remaining notes are on the crystal's structure and ground state.", "A partly filled 5f shell has several states in r²SCAN, and a calculation can end in one that is up to 0.1 eV per atom above the lowest, with another gap and another ranking of the magnetic orders.", "r²SCAN puts the filled 5f levels of plutonium too high and the empty ones too low, so the real gap may be much wider than r²SCAN's.", "r²SCAN+rVV10 can choose the wrong magnetic order, or give one to a crystal that really has none."], "caution": "The crystal's structure or ground state is in some doubt; see the notes after the results.", "values": {"band_gap_eV": 2.6, "gap_type": null, "least_direct_gap_eV": null, "band_gap_with_spin_orbit_eV": null}, "structure": {"cell": {"a": 8.48, "c": 21.745}, "sites": [["K", "3a", 0, 0, 0], ["K", "9e", 0.5, 0, 0], ["La", "9d", 0.5, 0, 0.5], ["Pu", "3b", 0, 0, 0.5], ["S", "6c", 0, 0, 0.2378], ["S", "18h", 0.1634, 0.8366, 0.5699]], "relaxed_in": "r²SCAN+rVV10", "starting_structure": "a calculated one from the Alexandria database"}, "ground_state": {"method": "r²SCAN+rVV10", "program": "dft", "energy_above_hull_meV_per_atom": 2, "band_gap_eV": 0.96, "band_gap_with_spin_orbit_eV": 0.83, "magnetic_order": "ferromagnetic", "kind_of_order_is_decided_in_this_method": false}, "notes_on_the_results": {"notes": ["HSE06 with spin–orbit coupling isn't set up here for magnets. The change that the coupling makes in r²SCAN+rVV10 would leave a gap of 2.47 eV, but what it does to this partly filled shell there needn't hold in HSE06.", "The remaining notes are on the crystal's structure and ground state.", "The ground state's moments on plutonium are the spins alone, without the orbital moments that spin–orbit coupling brings. The real moments on plutonium, and their order, may be quite different, or they may vanish.", "The magnetic order is undecided, since the lowest states are too close to rank with confidence."]}, "run_times": {"this_property": ["HSE06 single point with band energies, 2 runs (16 atoms, 16 k-points, bands at 7 k-points, spin-polarised): 12 to 17 min each on 16 vCPUs (Intel Xeon).", "PBEsol+U single point, 2 runs (16 atoms, 9 k-points, spin-polarised): 17 to 30 s each on 4 vCPUs (Intel Xeon).", "PBEsol+U search for the lowest filling of the orbitals (16 atoms, 9 k-points, spin-polarised, light settings): 93 s on 4 vCPUs (Intel Xeon).", "Together these used 7.8 vCPU-hours."]}}